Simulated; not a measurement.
{"formula": "YAm6O12", "space_group": "R-3", "property": "band gap", "method": {"name": "HSE06, without phonons or spin–orbit coupling", "program": "dft"}, "notes": ["HSE06 exaggerates a metal's splitting of the spins, and can make a half-metal of one that really has no such gap, or no moments.", "The calculation keeps the crystal's symmetry, so it could miss a gap that needs orbitals or charges to order, or atoms to pair.", "The remaining notes are on the crystal's structure and ground state.", "Nearly all the compounds of Am from which the hull is built are copies of like elements' compounds, so a missing competing phase is likelier than usual.", "A partly filled 5f shell has several states in r²SCAN, and a calculation can end in one that is up to 0.1 eV per atom above the lowest, with another gap and another ranking of the magnetic orders. In our tests against measurement, r²SCAN bound trivalent americium too weakly, by about 0.8 eV for each Am atom, and tetravalent by 0.4. So it can make americium divalent where it really isn't.", "r²SCAN can give a metal moments that are too large, or that the real one lacks, and can choose the wrong order."], "caution": "Some of these results are doubtful; see the notes after them.", "structure": {"cell": {"a": 10.146, "c": 9.425}, "sites": [["Y", "3a", 0, 0, 0], ["Am", "18f", 0.0479, 0.2558, 0.6567], ["O", "18f", 0.034, 0.223, 0.4002], ["O", "18f", 0.0402, 0.215, 0.8923]], "relaxed_in": "r²SCAN", "starting_structure": "a guess, made by putting other elements into another crystal's structure, with its cell estimated from like compounds, by learned potentials and a fit to DFT's volumes"}, "values": {"band_gap_eV": 0.0, "gap_of_one_spin_eV": 5.24}, "ground_state": {"method": "r²SCAN", "program": "dft", "energy_above_hull_meV_per_atom": 14, "band_gap_eV": 0.0, "band_gap_with_spin_orbit_eV": 0.0, "magnetic_order": "ferromagnetic"}, "notes_on_the_results": {"notes": ["The bands touch, cross or nearly do, so any gap is under 0.05 eV.", "The band edges aren't followed once the gap has closed, so how far the bands overlap or have crossed is unknown.", "It is a half-metal in HSE06: the minority spin has a gap of 5.24 eV, with the Fermi level about 2.4 eV above the gap's lower edge.", "In r²SCAN it is a half-metal too.", "The remaining notes are on the crystal's structure and ground state.", "The ground state's moments on americium are the spins alone, without the orbital moments that spin–orbit coupling brings. The real moments on americium, and their order, may be quite different, or they may vanish.", "r²SCAN puts the filled 5f levels of americium too high and the empty ones too low, which can close a gap, and then makes its magnetic order unreliable. Such salts are usually insulators, so the real crystal may well have a gap."], "on_the_method": {"known_error": "In our tests HSE06 and r²SCAN disagreed on which magnets are half-metals, as on Co₂MnSi and Co₂FeSi, and we have no test of one spin's gap against measurement."}}, "run_times": {"this_property": ["HSE06 single point with band energies, 3 runs (19 atoms, 4×4×4 k-mesh, spin-polarised): from 13 min (bands at 8 k-points) to 29 min (bands at 19 k-points) on 16 vCPUs, summing to 58 min.", "HSE06 single point with band energies (19 atoms, 4×4×4 k-mesh, bands at 8 k-points, spin-polarised): 6.0 min on 32 vCPUs (Intel Xeon).", "PBEsol+U single point, 2 runs (19 atoms, 3×3×3 k-mesh, spin-polarised): 19 to 27 s each on 4 vCPUs (Intel Xeon).", "PBEsol+U search for the lowest filling of the orbitals (19 atoms, 3×3×3 k-mesh, spin-polarised, light settings): 32 s on 4 vCPUs (Intel Xeon).", "Together these used 19 vCPU-hours."]}}